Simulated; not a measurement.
{"formula": "Sr4Ru4O11", "space_group": "P1", "property": "orbital make-up of the electronic states", "method": {"name": "r²SCAN, with Löwdin's projections of the states", "program": "our DFT code", "known_error": "In our tests on 61 crystals, our DFT code and VASP agreed within 0.05 eV on a centre and 1 point on a share nine times in ten, but another choice of orbitals often changes a share by 10 to 60% of itself, and typically moves a centre by 0.1 eV, or by 0.3 for an early metal's d and 0.7 for a metal's p."}, "notes": ["Our DFT code projects the states on free atoms' orbitals, made orthogonal by Löwdin's method, and our own script averages over energy, so counts and shares are approximate.", "A shell's centre is the mean energy of the middle 80% of its filled states, over all its element's atoms, and its marks are the means around their 10% and 90% points. Its count includes its share of the bonds, so a formally empty shell has one too.", "What a shell has below the lowest energy that is counted, as in the 2s bands of N, O and F, is left out, so its count can be short.", "Energies are from the Fermi level, and states are counted down to −12 eV. A shell may have gaps between its marks, so its centre is a mean and needn't be a level. Weight in a distant band can pull a mark far out, and the centre too.", "Densities of states are of both spins, and are converged to about 5%, except beside narrow peaks and in dips. Those at the Fermi level are averaged over about 0.1 eV, so beside a steep edge they take in its tail.", "The rest of the states lies in shells that aren't named, such as most elements' outer s, or in no orbital, as between the atoms. Most metals' empty p shells aren't projected on, so their neighbours' counts and shares take in part of that weight.", "The empty d shell of Sr is projected on for the shares, and not for the counts.", "The d shell of Sr is wide enough to take in part of the neighbours' states, so its weight at the Fermi level can be too high.", "The remaining notes are on the crystal's structure and ground state.", "Without a U, r²SCAN can turn an insulating oxide or halide with moments into a metal.", "r²SCAN can give a metal moments that are too large, or that the real one lacks, and can choose the wrong order."], "caution": "The crystal's structure or ground state is in some doubt; see the notes after the results.", "structure": {"cell": {"a": 5.564, "b": 5.57, "c": 7.833, "alpha": 90.31, "beta": 89.63, "gamma": 90.47}, "sites": [["Sr", "1a", 0, 0, 0], ["Sr", "1a", 0.0138, -0.0119, 0.498], ["Sr", "1a", 0.4761, 0.4753, 1.0025], ["Sr", "1a", 0.4897, 0.4635, 0.4961], ["Ru", "1a", -0.0152, 0.4887, 0.749], ["Ru", "1a", -0.0143, 0.4842, 0.249], ["Ru", "1a", 0.4969, 0.973, 0.2493], ["Ru", "1a", 0.5064, 0.9667, 0.7492], ["O", "1a", -0.0589, 0.456, 0.9945], ["O", "1a", 0.2116, 0.7582, 0.2155], ["O", "1a", 0.24, 0.736, 0.7885], ["O", "1a", 0.2686, 0.2562, 0.2507], ["O", "1a", 0.2418, 0.2404, 0.7477], ["O", "1a", 0.4692, 0.9271, 0.5036], ["O", "1a", 0.542, 0.0052, 0.9952], ["O", "1a", 0.7027, 0.69, 0.2473], ["O", "1a", 0.7473, 0.2226, 0.7098], ["O", "1a", 0.7705, 0.1983, 0.2827], ["O", "1a", 1.0118, 0.5334, 0.5034]], "relaxed_in": "r²SCAN", "starting_structure": "a calculated one from the Open Quantum Materials Database"}, "values": {"filled_shells": {"Ru 4d": {"electrons_per_atom": 6.1, "centre_eV": -3.79, "lower_mark_eV": -7.2, "upper_mark_eV": -0.7}, "O 2p": {"electrons_per_atom": 5.0, "centre_eV": -4.6, "lower_mark_eV": -7.0, "upper_mark_eV": -2.0}}, "states_at_the_fermi_level_per_eV_per_atom": 0.18, "mean_states_per_eV_per_atom_in_ranges_from_the_fermi_level": {"−1.5 to 0 eV": 0.46, "−0.3 to 0 eV": 0.15, "0 to 0.3 eV": 0.28, "0 to 1.5 eV": 0.37}, "shares_at_the_fermi_level_percent": {"Ru 4d": 66, "O 2p": 28, "Sr 4d": 3, "the rest": 3}, "states_at_the_fermi_level_per_eV_per_atom_of_its_element": {"Sr 4d": 0.026, "Ru 4d": 0.56, "O 2p": 0.088}}, "ground_state": {"method": "r²SCAN", "program": "our DFT code", "energy_above_hull_meV_per_atom": 98, "magnetic_order": "ferromagnetic"}, "notes_on_the_results": {"notes": ["Within 1.5 eV of the Fermi level the density of states, per eV and atom and averaged over about 0.1 eV, is highest (0.67) at −1.05 eV. It stays above half of that from −1.63 to −0.48 eV. Within 1.5 eV of the Fermi level it is lowest (0.14) at −0.15 eV.", "The remaining notes are on the crystal's structure and ground state.", "The crystal's relaxation moved far from the starting structure.", "The crystal's structure is within 0.1 Å of space group C2.", "Another structure of this formula, one built by analogy with a form of Sr₄Fe₄O₁₁, in space group Cmmm, lies 8 meV per atom below the crystal.", "The ground state leaves out spin–orbit coupling, which is strong on Ru, and can change or remove the moments, and with them the order and any gap."]}, "run_times": {"this_property": ["Our DFT code, r²SCAN single point with density of states, 2 runs (19 atoms, 245 k-points, 1,296-point k-mesh for the density of states, spin-polarised): 16 to 17 min each on 16 vCPUs (AMD EPYC).", "Of these, the runs added for the analysis of the shells (methods run: r²SCAN) used 4.4 vCPU-hours.", "Of these, the runs added for the analysis of the Fermi level (methods run: r²SCAN) used 4.5 vCPU-hours.", "A calculation may also rest on runs that weren't added for it."]}}